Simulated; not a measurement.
{"formula": "Ba3P3O10Cl", "space_group": "Pca2_1", "property": "relaxed structure and ground state", "method": {"name": "vdW-DF3-opt2", "program": "VASP 6.6.1", "in_general": "The crystal is relaxed with density functional theory in VASP, a plane-wave PAW code, using vdW-DF3-opt2, a nonlocal van der Waals functional, with spin. DFT starts from a learned potential's guess (PET-MAD or PET-OMat) where that lies near the starting structure, and from the starting structure too where the guess goes far. A few collinear magnetic orders are tried wherever a moment survives, and the relaxation keeps the starting symmetry unless such an order lowers it. All this is at 0 K, for perfectly ordered crystals, without zero-point energy, spin–orbit coupling or a Hubbard U. VASP gives the energies, forces and stresses, and our own optimiser moves the atoms and the cell, with the stress corrected for the finite cutoff."}, "structure": {"cell": {"a": 14.189, "b": 5.571, "c": 14.167}, "sites": [["Ba", "4a", 0.0577, 0.0129, 0], ["Ba", "4a", 0.1828, 0.501, 0.4252], ["Ba", "4a", 0.2028, 0.9978, 0.713], ["P", "4a", 0.0326, 0.5002, 0.6537], ["P", "4a", 0.0838, 0.515, 0.8614], ["P", "4a", 0.1807, 0.49, 0.1296], ["O", "4a", 0.0086, 0.5188, 0.9381], ["O", "4a", 0.0229, 0.5443, 0.7645], ["O", "4a", 0.0473, 0.2372, 0.633], ["O", "4a", 0.0694, 0.4047, 0.1238], ["O", "4a", 0.1001, 0.6768, 0.6089], ["O", "4a", 0.1384, 0.2785, 0.8578], ["O", "4a", 0.149, 0.7343, 0.8662], ["O", "4a", 0.1872, 0.7379, 0.0843], ["O", "4a", 0.2121, 0.4849, 0.2321], ["O", "4a", 0.2243, 0.2879, 0.0701], ["Cl", "4a", 0.1183, 0.997, 0.3574]], "relaxed_in": "vdW-DF3-opt2", "starting_structure": "a measured one from the Crystallography Open Database", "before_relaxation": {"space_group": "Pca2_1", "cell": {"a": 14.277, "b": 5.597, "c": 14.159}, "sites": [["Ba", "4a", 0.0577, 0.0127, 0], ["Ba", "4a", 0.1829, 0.4991, 0.4269], ["Ba", "4a", 0.2027, 0.9973, 0.7132], ["P", "4a", 0.0349, 0.5034, 0.6515], ["P", "4a", 0.0852, 0.5137, 0.8594], ["P", "4a", 0.1774, 0.4913, 0.1316], ["O", "4a", 0.0082, 0.5182, 0.9326], ["O", "4a", 0.0298, 0.5447, 0.7604], ["O", "4a", 0.0508, 0.2467, 0.6299], ["O", "4a", 0.0676, 0.4099, 0.1254], ["O", "4a", 0.098, 0.6797, 0.605], ["O", "4a", 0.1385, 0.2804, 0.8571], ["O", "4a", 0.1481, 0.7301, 0.8671], ["O", "4a", 0.1841, 0.7352, 0.0879], ["O", "4a", 0.208, 0.4827, 0.2329], ["O", "4a", 0.2205, 0.2921, 0.0728], ["Cl", "4a", 0.1205, 0.9963, 0.3612]]}}, "values": {"volume_Å3_per_atom": 16.47, "density_g_per_cm3": 4.15, "formation_energy_eV_per_atom": -2.859, "band_gap_eV": 5.22, "least_direct_gap_eV": 5.22, "magnetic_order": "none"}, "measured": ["Measured at an unlisted temperature: a = 14.277 Å, b = 5.597 Å and c = 14.159 Å (Yu et al., Journal of the American Chemical Society, 2013; COD 4120694). The relaxed volume is 1.0% smaller. In the measured cell, the relaxed fractional coordinates put every atom within 0.12 Å of its measured place."], "notes_on_the_results": {"notes": ["Relaxed Ba₃P₃O₁₀Cl: space group Pca2_1, 68 atoms in the primitive cell, 16.47 Å³ per atom, 4.15 g/cm³", "Neighbours: Ba1 has 9 O at 2.67 to 3.22 Å and 1 Cl at 3.21 Å [1 more O at 3.82 Å]. Ba2 has 7 O at 2.71 to 3.20 Å and 2 Cl at 3.07 and 3.11 Å [2 more O at 3.71 to 3.81 Å]. Ba3 has 8 O at 2.73 to 3.11 Å and 1 Cl at 3.26 Å [1 more O at 3.66 Å]. P1, P2 and P3 have 4 O at 1.51 to 1.65 Å. O1, O5, O6, O9 and O10 have 1 P at 1.51 to 1.54 Å and 3 Ba at 2.71 to 3.22 Å. O2 has 2 P at 1.60 and 1.63 Å (140° apart). O3 has 1 P at 1.51 Å and 2 Ba at 2.78 and 2.81 Å. O4 has 2 P at 1.60 and 1.65 Å (139° apart) and 1 Ba at 2.80 Å. O7 has 1 P at 1.53 Å and 3 Ba (1 at 2.73, 1 at 2.77 and 1 at 2.84 Å). O8 has 1 P at 1.53 Å and 3 Ba (1 at 2.67, 1 at 2.80 and 1 at 3.20 Å). Cl has 4 Ba at 3.07 to 3.26 Å. The shortest Ba–P distance is 3.41 Å.", "Formation energy: −2.859 eV per atom, from bcc Ba (space group Im-3m), black P (space group Cmce; measured enthalpies usually start from red P or else from white P, which lies higher), O₂ molecules and Cl₂ molecules.", "Magnetism: no moments survive from a start with parallel spins.", "Band gap (vdW-DF3-opt2): 5.22 eV, direct, at Γ."]}, "run_times": {"this_calculation": ["The learned potential PET-MAD, first guess at the structure, which DFT may not use (68 atoms): 23 s on 4 vCPUs (Intel Xeon).", "VASP, vdW-DF3-opt2 single point, 2 runs (68 atoms): 8.3 min (4 k-points, spin-polarised, light settings) and 26 min (24 k-points) on 32 vCPUs (Intel Xeon).", "The learned potential PET-OMat, finite-difference Hessian to precondition DFT's relaxation (68 atoms): 26 s on 4 vCPUs (AMD EPYC).", "VASP, vdW-DF3-opt2 relaxation (68 atoms, 4 k-points, 5 steps): 42 min on 32 vCPUs (Intel Xeon).", "VASP, vdW-DF3-opt2 single point with band energies (68 atoms, 8 k-points, bands at 23 k-points): 21 min on 32 vCPUs (AMD EPYC).", "Together these used 52 vCPU-hours."]}}